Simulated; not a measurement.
{"formula": "FeRu2O6", "space_group": "P4_2/mnm", "property": "magnetic ground state among collinear orders", "method": {"name": "r²SCAN+U (U = 2.5 eV on Fe)", "program": "dft", "known_error": "On oxides and halides with a U in our tests, it told rightly whether a magnet has a net moment or is an antiferromagnet in 158 of 184, missed measured ordered moments by 0.3 μB on average, and gave an order to 10 of 11 that really have none. Its competing phases and elements may have used any of our builds. Put on one zero, their energies agreed within 0.13 meV per atom in nine of ten, but about one magnetic run in fifty ended in another state."}, "notes": ["The moments are spins alone, and a site's is that within a sphere whose radius is about 0.4 of its atom's shortest bond. That holds only a third to three quarters of a 4d or 5d ion's spin.", "A label such as O1 counts that element's sites, in the structure's order."], "caution": "Some of these results are doubtful; see the notes after them.", "structure": {"cell": {"a": 4.544, "c": 9.163}, "sites": [["Fe", "2a", 0, 0, 0], ["Ru", "4e", 0, 0, 0.3309], ["O", "4f", 0.3111, 0.3111, 0], ["O", "8j", 0.3001, 0.3001, 0.3307]], "relaxed_in": "r²SCAN+U (U = 2.5 eV on Fe)", "starting_structure": "a guess, made by putting other elements into another crystal's structure, and relaxing or resizing it with learned potentials"}, "values": {"magnetic_order": "antiferromagnetic", "kind_of_order_is_decided_in_this_method": true, "net_moment_μB_per_formula_unit": 0.0, "site_moments_μB": {"Fe": [3.9, -3.9], "Ru": [1.1, -1.1], "O1": [0.08, -0.08], "O2": [0.07, -0.07]}, "list_of_orders": [{"order": "the ground state's order (spins opposed in none of the Fe–Fe pairs at 4.54 Å and all at 5.58 Å)", "energy_meV_per_magnetic_atom": -78}, {"order": "parallel spins on Fe with Ru opposed", "energy_meV_per_magnetic_atom": -55}, {"order": "parallel spins on Fe with Ru opposed (0.5 to 1.1 μB on Ru)", "energy_meV_per_magnetic_atom": -17.6}, {"order": "spins opposed in half of the Fe–Fe pairs at 4.54 Å and half at 5.58 Å", "energy_meV_per_magnetic_atom": -5.6}, {"order": "spins opposed in all of the Fe–Fe pairs at 4.54 Å and half at 5.58 Å", "energy_meV_per_magnetic_atom": -3.9}, {"order": "parallel spins on Fe with Ru opposed (0.7 μB on Ru)", "energy_meV_per_magnetic_atom": 0}]}, "ground_state": {"method": "r²SCAN+U", "program": "dft", "energy_above_hull_meV_per_atom": 0}, "notes_on_the_results": {"notes": ["By their coarse meshes of k-points, the list's energies can be several meV off.", "Spins are parallel out to 3.10 Å, and opposed in all of the Ru–Ru pairs at 3.54 Å and in all of the Fe–Ru pairs at 3.57 Å. The spins form alternating (100) layers, 2.3 Å apart.", "This is the lowest state found from 23 collinear starts. The list's distances and energies, per Fe or Ru atom, are from rougher runs with fewer k-points, on the structure relaxed from parallel spins. With the two compared states relaxed and with the full k-points, this state lies 12.9 meV per Fe or Ru atom below the state whose large Fe spins are parallel. The list leaves out further states, from −56 up.", "The electrons with a U may settle in several states, and this is the lowest that a search found in this cell.", "The crystal comes out as a metal with its U, which suits insulators: a U favours moments, and an order of charges or orbitals that would open a gap can be missed.", "The ground state leaves out spin–orbit coupling, which is strong on Ru, and can change or remove the moments, and with them the order and any gap."]}}